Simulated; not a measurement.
{"formula": "TlZnInI4", "space_group": "P2_1/m", "property": "Bader charges", "method": {"name": "r²SCAN+rVV10, with Bader's analysis of the density", "program": "our DFT code", "known_error": "In our tests on over 100 crystals, our DFT code's and VASP's mean charges of an element differed by 0.01 e in the median, and by about 0.3 e at most, in perchlorates, where our DFT code's match a calculation with all the electrons."}, "notes": ["A Bader charge is not an oxidation state: in a salt it's usually smaller, and in an alloy it also counts how the atoms share the space.", "Our own script averages the atoms' charges, and gives any maximum of the density on a bond between two like atoms of a non-metal or metalloid to those atoms.", "The values leave out spin–orbit coupling.", "The remaining notes are on the crystal's structure and ground state.", "Without spin–orbit coupling, the gap in r²SCAN+rVV10 of a halide of Tl or Pb is typically about 10% too narrow.", "With spin–orbit coupling a gap in r²SCAN+rVV10 is usually too narrow, so it needn't be nearer the real one than the gap without."], "values": {"mean_charges_e": {"Tl": 0.62, "Zn": 0.79, "In": 0.68, "I": -0.52}, "mean_basin_volumes_Å3": {"Tl": 32.6, "Zn": 15.0, "In": 31.9, "I": 47.0}}, "structure": {"cell": {"a": 7.537, "b": 7.87, "c": 9.511, "beta": 108.51}, "sites": [["Tl", "2e", 0.2175, 0.25, 0.0495], ["Zn", "2e", 0.7811, 0.25, 0.2047], ["In", "2e", 0.2514, 0.25, 0.57], ["I", "2e", 0.5757, 0.25, 0.3773], ["I", "2e", 0.6023, 0.25, 0.9219], ["I", "4f", -0.0153, 0.0061, 0.7284]], "relaxed_in": "r²SCAN+rVV10", "starting_structure": "a calculated one from the Alexandria database"}, "ground_state": {"method": "r²SCAN+rVV10", "program": "our DFT code", "energy_above_hull_meV_per_atom": 13, "magnetic_order": "none"}, "run_times": {"this_property": ["Our DFT code, r²SCAN+rVV10 single point with Bader charges (14 atoms, 80 k-points): 30 s on 16 vCPUs (Intel Xeon)."]}}